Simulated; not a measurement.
{"formula": "Co(N2H5)2(SO4)2", "space_group": "P-1", "property": "band gap", "method": {"name": "HSE06, without phonons or spin–orbit coupling", "program": "dft", "known_error": "In our tests on 44 magnetic insulators of 3d metals, HSE06 missed the measured gap, mostly an edge of absorption, by 0.7 eV on average, and was usually too wide."}, "notes": ["Whether the gap is direct is judged in the zone of the magnetic cell, which is twice as large as the crystal's primitive cell and folds its bands.", "Excitations within a partly filled d shell can absorb light far below this gap.", "The remaining notes are on the crystal's structure and ground state.", "r²SCAN+U+rVV10 can choose the wrong magnetic order, or give one to a crystal that really has none."], "caution": "The crystal's structure or ground state is in some doubt; see the notes after the results.", "values": {"band_gap_eV": 5.02, "gap_type": "direct", "least_direct_gap_eV": 5.02, "sizes_of_the_largest_moments_within_atomic_spheres_μB": {"Co": 2.65}}, "structure": {"cell": {"a": 5.322, "b": 5.729, "c": 7.25, "alpha": 92.91, "beta": 105.5, "gamma": 98.5}, "sites": [["Co", "1a", 0, 0, 0], ["N", "2i", 0.063, 0.8269, 0.2558], ["N", "2i", 0.2599, 0.6747, 0.2834], ["H", "2i", 0.1209, 0.941, 0.378], ["H", "2i", 0.108, 0.2774, 0.7376], ["H", "2i", 0.2126, 0.5471, 0.1701], ["H", "2i", 0.2778, 0.5972, 0.412], ["H", "2i", 0.4373, 0.7809, 0.2882], ["S", "2i", 0.3609, 0.7481, 0.7809], ["O", "2i", 0.1611, 0.7288, 0.8924], ["O", "2i", 0.3045, 0.529, 0.6491], ["O", "2i", 0.34, 0.9552, 0.668], ["O", "2i", 0.3708, 0.2333, 0.0844]], "relaxed_in": "r²SCAN+U+rVV10 (U = 2.3 eV on Co)", "starting_structure": "a calculated one from the Materials Cloud three-dimensional crystals database, as copied in the data set Massive Atomic Diversity"}, "ground_state": {"method": "r²SCAN+U+rVV10", "program": "dft", "energy_above_hull_meV_per_atom": 87, "band_gap_eV": 3.67, "magnetic_order": "antiferromagnetic"}, "notes_on_the_results": {"notes": ["The remaining notes are on the crystal's structure and ground state.", "One compound that might be among its lowest competing phases, Co₉S₈ (structure by analogy, space group C222, with 34 atoms in its primitive cell), went uncalculated, so the energy above the hull may be too low."]}, "run_times": {"this_property": ["HSE06 single point with band energies (50 atoms, 18 k-points, bands at 6 k-points, spin-polarised): 2.8 min on 16 vCPUs (AMD EPYC)."]}}